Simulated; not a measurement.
{"material": "amorphous SiO₂/largely crystalline HfO₂ with an oxide layer of 75% La and 25% Dy", "family": "dipole layers between amorphous silica and largely crystalline hafnia", "design": {"dopant": "La", "codopant": "Dy", "share": 25}, "added_cations_1e14_per_cm2": {"Dy": 1.81, "La": 5.44}, "method": "Learned potentials made this structure. NEP89 quenched the two films, and PET-MAD relaxed them, and then, with every mass set to 25 u, melted the middle of the stack at 5000 K, held it at 3200 K for 4.5 ps, cooled it to 1400 K in 9 ps and then to 100 K, and relaxed it. r²SCAN in our DFT code at 500 eV (PAW, Γ point, dipole correction) then relaxed it for up to 12 steps, towards 0.12 eV/Å. Atoms tagged 0 stayed where the potentials put them, and those tagged 2 moved as one body. The undoped stacks' and crystalline oxides' values were calculated beforehand in our DFT code, with the same PAW files. A threshold shift is the vacuum step of a blank, which is the same stack with a layer of HfO₂, less this stack's. The learned potential is poor for open 4f shells, so it melted Y in place of Dy, and only the DFT relaxation tells the two apart. There Dy is trivalent, with its 4f electrons held in the core, so their levels are left out of the gap.", "check_against_measurements": "This method missed its check: for six elements, differences between mean shifts were 0.32 V off, where 0.25 was allowed and predicting no change gives 0.44. That supports a large change's direction, and not its size. The other quantities are unchecked. Measured with Dy alone, in other stacks: about −0.25 V from a 1 nm cap, of which an unknown share reached the interface (Van Elshocht et al., Journal of Vacuum Science and Technology B 27, 209, 2009).", "limits": "There is no silicon channel, gate metal or fixed charge, and the layer was put at the interface by hand. The potentials have no explicit long-range electrostatics. PET-MAD's energies favour large dipoles more than r²SCAN's do, so it probably exaggerates differences between layers. The slab's free faces can set its gap. The melt's height is fixed by an assumed volume for each oxide, which the added thickness mostly repeats.", "note": "This is one small glass. Its step scatters from glass to glass by 0.6 to 1.2 V, depending on the layer, so only the mean of many is a prediction. A state's shares are as our DFT code divides it among the atoms, and another division would give other shares.", "caution": "Some of these results are doubtful; see the notes after them.", "zero_of_the_shifts": "The blank only adds HfO₂ to HfO₂, which should shift nothing, yet its vacuum step lies 0.26 ± 0.05 V from that of the stack with no layer, for an unknown cause. So the zero of these shifts is unsure by about that much, and those from the blank were mostly more negative than the measured ones.", "threshold_shift_of_all_cells_V": {"mean": -0.62, "standard_error": 0.06, "cells": 127, "mean_from_the_stack_with_no_layer": -0.359}, "r2SCAN": {"vacuum_step_hafnia_less_silica_eV": -0.689, "slab_gap_eV": 3.684, "highest_filled_state_shares": {"O": 0.95, "Si": 0.0, "Hf": 0.03, "La": 0.01, "Dy": 0.01}, "lowest_empty_state_shares": {"O": 0.05, "Si": 0.01, "Hf": 0.0, "La": 0.94, "Dy": 0.0}, "threshold_shift_V": -1.088, "largest_force_left_eV_per_angstrom": 0.086, "dopants": {"Dy": {"effective_coordination_number": 4.99, "oxygen_bond_angstrom": 2.219, "share_of_its_oxygens_on_Si": 0.7, "share_of_its_oxygens_on_Hf": 0.3}, "La": {"effective_coordination_number": 5.07, "oxygen_bond_angstrom": 2.406, "share_of_its_oxygens_on_Si": 0.64, "share_of_its_oxygens_on_Hf": 0.4}}, "Si_O_Si_bridges": 40, "oxygens_on_one_Si": 16, "O_O_bonds": 0}, "structure_from_the_learned_potentials": {"cell_angstrom": [10.5, 10.5, 30.0], "elements": "O O Si O Si Si Si O O O O Si O O O O O O O Si O Si O Si O Si Si O O Si O Si O O O O O Si O O Si O Si Si O O Si O O O O Si Si O O O Si O Si O O O O O O O O Si O Si Si O O O O O Hf O O Hf Hf Hf O O Hf O O O O O Hf O O Hf Hf Hf Hf O O O O O Hf O Hf O O O Hf O O O O O O O Hf Hf Hf Hf Hf O Hf Hf O O O O O O Hf O O Hf O O O Hf O O Hf O O O La O O Dy La O O O La O La O O O La Dy La O O O", "tags": "10101110010010010110101010010010010000111011101000000100111001110110001011212111111121122221121212111121122121122222111111212111111121111221111111111111111111111111", "positions_angstrom": [[3.402, 1.436, 10.057], [4.858, 1.587, 7.671], [4.964, 6.814, 9.602], [4.294, 5.002, 6.749], [8.322, 0.897, 10.946], [3.471, 0.577, 11.451], [3.929, 5.374, 14.096], [9.667, 4.363, 6.154], [8.791, 8.791, 8.297], [10.179, 9.368, 11.924], [9.619, 6.216, 7.817], [8.195, 3.984, 6.774], [4.031, 5.86, 10.501], [8.882, 0.385, 5.202], [7.023, 5.058, 6.418], [6.941, 4.589, 10.703], [2.601, 3.229, 5.938], [2.234, 10.055, 11.628], [9.195, 3.94, 13.306], [2.325, 1.642, 6.038], [0.984, 3.196, 12.141], [7.65, 1.052, 6.048], [1.311, 9.613, 14.101], [9.894, 7.629, 8.553], [1.166, 7.544, 12.184], [5.708, 5.776, 7.006], [1.197, 8.036, 6.278], [9.489, 3.774, 10.655], [0.794, 8.129, 7.875], [0.125, 5.529, 6.723], [5.816, 7.92, 10.495], [8.999, 10.402, 8.303], [2.305, 1.253, 7.642], [3.652, 1.688, 12.58], [0.942, 1.291, 5.296], [7.701, 0.554, 7.6], [5.988, 5.991, 8.594], [3.509, 1.893, 8.548], [6.33, 2.335, 13.838], [8.88, 6.974, 12.262], [6.017, 9.218, 11.5], [0.524, 9.231, 5.425], [8.724, 2.098, 16.624], [1.207, 9.246, 12.591], [9.214, 1.575, 12.127], [8.339, 3.732, 8.371], [9.882, 3.088, 12.101], [3.242, 3.494, 8.558], [4.696, 9.592, 7.114], [5.389, 7.23, 6.344], [7.774, 2.646, 5.995], [4.857, 0.524, 6.413], [4.173, 8.086, 7.022], [7.389, 2.144, 10.389], [3.883, 7.493, 8.516], [3.593, 0.827, 5.429], [7.998, 3.672, 9.966], [6.104, 8.846, 13.057], [10.063, 7.766, 11.637], [1.544, 5.079, 7.383], [6.196, 0.616, 5.515], [7.374, 10.126, 11.237], [4.802, 10.216, 11.208], [10.231, 7.286, 10.084], [0.556, 6.672, 5.657], [9.318, 0.481, 9.75], [3.087, 4.768, 12.818], [10.387, 0.167, 5.782], [2.803, 8.039, 6.161], [2.924, 4.26, 7.153], [9.797, 4.36, 14.794], [10.269, 0.291, 7.393], [5.072, 2.72, 21.495], [8.523, 0.838, 21.919], [6.11, 4.451, 22.974], [4.816, 5.644, 17.102], [1.835, 6.198, 23.951], [5.009, 6.214, 21.585], [2.345, 2.828, 18.261], [1.746, 6.536, 20.075], [5.43, 9.484, 19.391], [9.127, 7.369, 16.316], [6.023, 0.79, 19.068], [8.629, 7.889, 21.975], [9.52, 0.949, 23.729], [3.272, 1.028, 20.182], [5.354, 4.456, 19.307], [6.108, 0.951, 22.981], [8.306, 2.699, 24.075], [3.165, 7.949, 23.912], [6.998, 6.204, 22.356], [7.673, 2.672, 20.359], [2.43, 6.166, 18.228], [1.835, 9.695, 23.954], [4.059, 7.95, 22.121], [6.998, 2.7, 22.356], [1.785, 2.578, 20.154], [8.304, 6.193, 24.071], [7.166, 9.043, 20.407], [2.799, 4.509, 20.253], [7.095, 2.008, 16.841], [9.376, 1.97, 18.072], [9.522, 4.449, 23.716], [3.635, 6.826, 14.652], [3.624, 4.442, 18.258], [3.161, 0.947, 23.902], [0.084, 2.691, 23.012], [7.183, 6.091, 16.197], [6.998, 9.701, 22.359], [8.492, 4.47, 21.988], [2.521, 6.309, 22.048], [8.304, 9.695, 24.082], [0.083, 6.197, 23.015], [0.082, 9.695, 23.024], [6.108, 7.951, 22.983], [0.795, 4.444, 24.788], [4.102, 4.464, 22.039], [4.072, 0.983, 22.096], [6.352, 2.706, 18.725], [8.882, 4.564, 19.963], [6.58, 6.122, 18.172], [4.782, 0.089, 16.084], [9.52, 7.949, 23.724], [9.059, 8.052, 19.936], [3.163, 4.451, 23.9], [7.724, 4.308, 18.298], [0.743, 0.819, 20.528], [2.627, 9.728, 22.093], [5.667, 7.935, 18.16], [7.487, 6.167, 20.302], [3.39, 1.058, 17.251], [5.03, 9.732, 21.452], [0.795, 0.949, 24.798], [9.362, 1.192, 19.956], [0.33, 8.249, 16.595], [3.299, 8.045, 20.178], [8.825, 3.552, 15.853], [1.834, 2.696, 23.949], [0.794, 7.944, 24.796], [9.253, 9.9, 19.242], [2.045, 9.844, 19.754], [10.271, 6.006, 19.891], [3.784, 4.085, 15.103], [2.613, 2.699, 22.093], [3.623, 7.71, 16.791], [2.243, 1.285, 15.679], [9.113, 0.895, 15.633], [0.517, 10.328, 16.031], [6.639, 0.158, 14.925], [8.078, 8.605, 15.225], [5.52, 5.217, 13.594], [8.41, 7.269, 18.188], [5.508, 3.338, 12.027], [1.527, 0.155, 17.973], [7.225, 6.917, 13.759], [4.706, 2.77, 17.426], [3.681, 9.718, 18.312], [0.782, 3.905, 14.996], [1.922, 5.328, 11.05], [2.298, 2.767, 14.075], [6.165, 3.887, 15.613], [9.52, 5.941, 14.942], [0.698, 8.314, 20.084], [10.38, 3.204, 20.156]]}, "structure_after_r2SCAN": {"cell_angstrom": [10.5, 10.5, 30.0], "elements": "O O Si O Si Si Si O O O O Si O O O O O O O Si O Si O Si O Si Si O O Si O Si O O O O O Si O O Si O Si Si O O Si O O O O Si Si O O O Si O Si O O O O O O O O Si O Si Si O O O O O Hf O O Hf Hf Hf O O Hf O O O O O Hf O O Hf Hf Hf Hf O O O O O Hf O Hf O O O Hf O O O O O O O Hf Hf Hf Hf Hf O Hf Hf O O O O O O Hf O O Hf O O O Hf O O Hf O O O La O O Dy La O O O La O La O O O La Dy La O O O", "tags": "10101110010010010110101010010010010000111011101000000100111001110110001011212111111121122221121212111121122121122222111111212111111121111221111111111111111111111111", "positions_angstrom": [[3.476, 1.375, 10.04], [4.858, 1.587, 7.671], [4.953, 6.797, 9.6], [4.294, 5.002, 6.749], [8.377, 0.811, 10.954], [3.508, 0.486, 11.419], [4.108, 5.113, 14.204], [9.667, 4.363, 6.154], [8.791, 8.791, 8.297], [10.194, 9.309, 11.942], [9.619, 6.216, 7.817], [8.195, 3.984, 6.774], [4.012, 5.87, 10.514], [8.882, 0.385, 5.202], [7.023, 5.058, 6.418], [6.924, 4.468, 10.723], [2.601, 3.229, 5.938], [2.262, 9.963, 11.514], [9.244, 3.772, 13.376], [2.325, 1.642, 6.038], [1.033, 3.091, 12.188], [7.65, 1.052, 6.048], [1.404, 9.647, 14.032], [9.894, 7.629, 8.553], [1.205, 7.507, 12.186], [5.708, 5.776, 7.006], [1.197, 8.036, 6.278], [9.497, 3.685, 10.699], [0.794, 8.129, 7.875], [0.125, 5.529, 6.723], [5.841, 7.884, 10.47], [8.999, 10.402, 8.303], [2.305, 1.253, 7.642], [3.651, 1.576, 12.57], [0.942, 1.291, 5.296], [7.701, 0.554, 7.6], [5.988, 5.991, 8.594], [3.509, 1.893, 8.548], [6.417, 2.056, 13.914], [8.981, 6.847, 12.314], [6.084, 9.129, 11.514], [0.524, 9.231, 5.425], [8.894, 1.809, 16.698], [1.248, 9.213, 12.544], [9.264, 1.471, 12.14], [8.339, 3.732, 8.371], [9.935, 2.981, 12.126], [3.242, 3.494, 8.558], [4.696, 9.592, 7.114], [5.389, 7.23, 6.344], [7.774, 2.646, 5.995], [4.857, 0.524, 6.413], [4.173, 8.086, 7.022], [7.443, 2.049, 10.382], [3.883, 7.493, 8.516], [3.593, 0.827, 5.429], [8.017, 3.601, 9.978], [6.227, 8.684, 13.048], [10.092, 7.707, 11.65], [1.544, 5.079, 7.383], [6.196, 0.616, 5.515], [7.435, 10.033, 11.22], [4.876, 10.162, 11.275], [10.206, 7.292, 10.084], [0.556, 6.672, 5.657], [9.374, 0.442, 9.748], [3.242, 4.585, 12.916], [10.387, 0.167, 5.782], [2.803, 8.039, 6.161], [2.924, 4.26, 7.153], [9.887, 4.142, 14.859], [10.269, 0.291, 7.393], [5.28, 2.322, 21.647], [8.738, 0.454, 22.035], [6.32, 4.059, 23.105], [5.022, 5.264, 17.278], [2.046, 5.805, 24.082], [5.218, 5.824, 21.724], [2.542, 2.446, 18.426], [1.939, 6.152, 20.224], [5.668, 9.136, 19.529], [9.217, 7.122, 16.392], [6.285, 0.418, 19.16], [8.85, 7.494, 22.101], [9.731, 0.556, 23.86], [3.465, 0.645, 20.321], [5.545, 4.037, 19.48], [6.319, 0.558, 23.112], [8.517, 2.306, 24.206], [3.375, 7.557, 24.043], [7.208, 5.811, 22.487], [7.861, 2.3, 20.479], [2.613, 5.778, 18.375], [2.046, 9.302, 24.085], [4.259, 7.559, 22.25], [7.209, 2.308, 22.487], [1.976, 2.199, 20.31], [8.515, 5.801, 24.202], [7.396, 8.67, 20.546], [2.998, 4.129, 20.405], [7.265, 1.694, 16.888], [9.514, 1.612, 18.159], [9.733, 4.057, 23.847], [3.892, 6.567, 14.797], [3.823, 4.057, 18.428], [3.371, 0.554, 24.033], [0.294, 2.299, 23.143], [7.322, 5.798, 16.302], [7.209, 9.308, 22.49], [8.703, 4.08, 22.114], [2.727, 5.926, 22.186], [8.514, 9.302, 24.212], [0.293, 5.804, 23.146], [0.293, 9.302, 23.155], [6.318, 7.558, 23.114], [1.006, 4.052, 24.919], [4.317, 4.07, 22.175], [4.273, 0.592, 22.232], [6.563, 2.344, 18.825], [9.079, 4.179, 20.089], [6.798, 5.764, 18.304], [4.919, -0.28, 16.176], [9.731, 7.557, 23.855], [9.273, 7.671, 20.057], [3.373, 4.058, 24.031], [7.912, 3.946, 18.404], [0.933, 0.427, 20.599], [2.834, 9.335, 22.231], [5.887, 7.563, 18.334], [7.691, 5.785, 20.423], [3.584, 0.703, 17.355], [5.24, 9.344, 21.572], [1.006, 0.557, 24.929], [9.547, 0.806, 20.055], [0.424, 8.004, 16.548], [3.477, 7.657, 20.308], [8.991, 3.279, 15.943], [2.045, 2.304, 24.08], [1.004, 7.551, 24.927], [9.447, 9.52, 19.338], [2.251, 9.464, 19.855], [10.464, 5.624, 20.05], [3.918, 3.818, 15.19], [2.821, 2.307, 22.233], [3.844, 7.341, 16.996], [2.429, 1.07, 15.81], [9.312, 0.641, 15.678], [0.704, 10.082, 16.084], [6.782, -0.108, 14.995], [8.102, 8.334, 15.32], [5.69, 4.928, 13.69], [8.63, 6.9, 18.299], [5.623, 3.08, 12.11], [1.76, -0.26, 18.039], [7.305, 6.708, 13.803], [4.895, 2.416, 17.545], [3.927, 9.362, 18.464], [0.894, 3.739, 15.014], [1.995, 5.24, 11.238], [2.402, 2.532, 14.189], [6.315, 3.605, 15.73], [9.603, 5.723, 15.007], [0.896, 7.932, 20.174], [10.569, 2.814, 20.268]]}, "notes_on_the_results": {"known_limit": "Where our DFT code holds a lanthanide's 4f shell in the core, it uses pslibrary's PAW files with an added f projector. That projector was set by agreement with VASP, so a repeat in VASP isn't wholly independent. "}, "run_times": ["melt and quench of 2 cells with the learned potential PET-MAD, 64 runs (164 atoms): 2,838 to 6,521 s each on 4 vCPUs (AMD EPYC, Intel Xeon).", "r²SCAN relaxation in our DFT code, 127 runs (164 atoms): 148 to 838 s each on 16 vCPUs (AMD EPYC, Intel Xeon).", "HSE06 single point in our DFT code, 4 runs (164 atoms): 502 to 893 s each on 16 vCPUs (AMD EPYC, Intel Xeon)."]}